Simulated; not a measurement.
{"formula": "LiSH", "space_group": "Pmc2_1", "property": "relaxed structure and formation energy", "method": {"name": "r²SCAN", "program": "dft", "known_error": "On compounds other than oxides and halides in our tests, it missed measured formation enthalpies by 0.06 eV per atom and volumes by 1.6% on average. Its competing phases and elements may have used any of our builds. Put on one zero, their energies agreed within 0.13 meV per atom in nine of ten, but about one magnetic run in fifty ended in another state."}, "notes": ["A learned potential took the relaxation's first steps, and DFT finished it. No distortion of lower symmetry was looked for, except any that an order of spins or orbitals brings, so the crystal may be unstable against one.", "The hull is built from a list of measured and predicted phases of these elements, in the same method. Most of those were relaxed by a learned potential and then loosely by DFT, which in a few left the potential's cell as it was.", "The formation energy leaves out zero-point energy, which matters with so much hydrogen.", "A label such as H1 counts that element's sites, in the structure's order.", "The formation energy is relative to bcc Li, H₂ molecules and orthorhombic S₈.", "The gap in r²SCAN is typically 20 to 30% too narrow, by our tests."], "structure": {"cell": {"a": 6.113, "b": 3.928, "c": 7.853}, "sites": [["Li", "4c", 0.25, -0.0004, 0], ["H", "2a", 0, 0.375, 0.2496], ["H", "2b", 0.5, 0.4974, 0.3146], ["S", "2a", 0, 0.0328, 0.2491], ["S", "2b", 0.5, 0.5008, 0.4858]], "relaxed_in": "r²SCAN", "before_relaxation": {"source": "a calculated one from the Alexandria database", "space_group": "Pmc2_1", "cell": {"a": 6.185, "b": 3.948, "c": 7.895}, "sites": [["Li", "4c", 0.25, 0.0011, 0], ["H", "2a", 0, 0.3741, 0.2501], ["H", "2b", 0.5, 0.4962, 0.3152], ["S", "2a", 0, 0.0319, 0.249], ["S", "2b", 0.5, 0.4993, 0.4863]]}}, "values": {"formation_energy_eV_per_atom": -0.87, "energy_above_hull_meV_per_atom": 0, "cohesive_energy_eV_per_atom": 3.16, "band_gap_eV": 3.98, "gap_is_direct": true, "least_direct_gap_eV": 3.98, "density_g_per_cm3": 1.41, "volume_Å3_per_atom": 15.71, "magnetic_order": "none", "dimensions_of_bonding": 3, "is_polar": true, "nearest_neighbours_Å": {"H–S": 1.34, "Li–S": 2.49}, "neighbours": {"Li": "4 S (3 at 2.49 and 1 at 2.50 Å) [LiS₄ tetrahedron, angles 104 to 117°]", "H1": "1 S at 1.34 Å, facing 1 S at 2.58 Å (S–H···S 180°)", "H2": "1 S at 1.34 Å, facing 1 S at 2.58 Å (S–H···S 179°)", "S1": "1 H at 1.34 Å and 4 Li (2 at 2.49 and 2 at 2.50 Å)", "S2": "1 H at 1.34 Å and 4 Li at 2.49 Å"}, "shortest_distances_of_other_pairs_Å": {"Li–Li": 3.06}, "lowest_mixture_of_other_formulas": [{"formula": "H2S", "space_group": "Pbcm", "share_of_atoms": 0.5, "formation_energy_eV_per_atom": -0.171, "structure_is_from": "the Materials Project"}, {"formula": "Li2S", "space_group": "Fm-3m", "share_of_atoms": 0.5, "formation_energy_eV_per_atom": -1.511, "structure_is_from": "the Materials Project"}], "energy_above_that_mixture_meV_per_atom": -29}, "measured": ["Measured on LiHS (P42/mmc): density 1.38 g/cm³.", "Measured on LiHS (phase not stated): formation enthalpy -60.1 kcal/mol (298 K).", "Measured on LiHS (phase not stated): formation enthalpy -254.4 kJ/mol, or -0.8789 eV/atom.", "Measured on LiHS (phase not stated): formation enthalpy -60.1 kcal/mol, or -0.869 eV/atom (298 K).", "Measured: volume 15.81 Å³/atom (diffraction)."], "notes_on_the_results": {"notes": ["Through its 4 S, Li shares edges with 2 Li, and corners with 8 Li (Li–S–Li 104 to 175°).", "Another structure of this formula, one from the Materials Project in space group P4_2/mbc, is level with the crystal, and has nearly the same volume.", "The relaxed crystal is itself among the listed phases, one from the Materials Project, and the Materials Project or the COD lists a sample in its space group.", "No moments survive from a start with parallel spins.", "The band gap is direct, at Γ."]}, "run_times": {"relaxation_and_ground_state": ["The learned potential PET-MAD, first guess at the structure, which DFT may not use (12 atoms): 14 s on 4 vCPUs (AMD EPYC).", "r²SCAN single point, 2 runs (12 atoms): 12 s (200 k-points) and 14 s (48 k-points, spin-polarised) on 4 vCPUs (Intel Xeon).", "r²SCAN relaxation (12 atoms, 48 k-points, 4 steps): 11 s on 4 vCPUs (Intel Xeon).", "r²SCAN single point with band energies, 2 runs (12 atoms, 48 k-points): 7 s (bands at 4 k-points) and 17 s (bands at 87 k-points) on 4 vCPUs (Intel Xeon).", "Together these used 5.0 vCPU-minutes."]}}